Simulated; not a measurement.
{"formula": "Ta3V8In", "space_group": "P3m1", "property": "relaxed structure and formation energy", "method": {"name": "r²SCAN", "program": "dft", "known_error": "On alloys and other crystals with few anions or none in our tests, it missed measured formation enthalpies by 0.05 eV per atom and volumes by 1.5% on average. Its competing phases and elements may have used any of our builds. Put on one zero, their energies agreed within 0.13 meV per atom in nine of ten, but about one magnetic run in fifty ended in another state."}, "notes": ["A learned potential took the relaxation's first steps, and DFT finished it. No distortion of lower symmetry was looked for, except any that an order of spins or orbitals brings, so the crystal may be unstable against one.", "The values with spin–orbit coupling rest on a further run, with no atom moved. All the others leave it out.", "The hull is built from a list of measured and predicted phases of these elements, in the same method. Most of those were relaxed by a learned potential and then loosely by DFT, which in a few left the potential's cell as it was.", "In our tests the cohesive energies of 22 transition metals missed by 0.4 eV per atom on average, and a compound carries its elements' errors in proportion.", "The states at the Fermi level are averaged over about 0.1 eV.", "A label such as Ta1 counts that element's sites, in the structure's order.", "The formation energy is relative to bcc Ta, bcc V and tetragonal In.", "Our list of phases has no other structure of this formula, so none was compared."], "values": {"formation_energy_eV_per_atom": -0.037, "energy_above_hull_meV_per_atom": 78, "cohesive_energy_eV_per_atom": 5.34, "band_gap_eV": 0.0, "states_at_fermi_level_per_eV_per_atom": 0.96, "unenhanced_sommerfeld_coefficient_mJ_per_K2_per_mol_of_atoms": 2.26, "density_g_per_cm3": 9.75, "volume_Å3_per_atom": 15.12, "magnetic_order": "none", "formation_energy_with_spin_orbit_eV_per_atom": -0.039, "band_gap_with_spin_orbit_eV": 0.0, "states_at_fermi_level_with_spin_orbit_per_eV_per_atom": 0.96, "dimensions_of_bonding": 3, "is_polar": true, "nearest_neighbours_Å": {"V–V": 2.47, "Ta–V": 2.89, "V–In": 2.97}, "neighbours": {"Ta1": "12 V (6 at 2.94, 3 at 2.96 and 3 at 3.03 Å), 1 Ta at 3.03 Å and 3 In at 3.11 Å", "Ta2": "12 V (3 at 2.90, 6 at 2.94 and 3 at 2.96 Å) and 4 Ta (1 at 3.03 and 3 at 3.08 Å)", "Ta3": "12 V (3 at 2.89 and 9 at 2.95 Å), 3 Ta at 3.08 Å and 1 In at 3.13 Å", "V1": "6 V (3 at 2.48 and 3 at 2.52 Å) and 6 Ta (3 at 2.95 and 3 at 2.96 Å) [icosahedron]", "V2": "6 V (3 at 2.50 and 3 at 2.63 Å), 3 Ta at 2.96 Å and 3 In at 2.97 Å [icosahedron]", "V3": "6 V at 2.50 to 2.53 Å, 5 Ta (1 at 2.89 and 4 at 2.94 Å) and 1 In at 2.98 Å [icosahedron]", "V4": "6 V at 2.47 to 2.63 Å, 4 Ta (1 at 2.90, 2 at 2.95 and 1 at 3.03 Å) and 2 In at 2.98 Å [icosahedron]", "In": "12 V (3 at 2.97 and 9 at 2.98 Å) and 4 Ta (3 at 3.11 and 1 at 3.13 Å)"}, "lowest_mixture_of_other_formulas": [{"formula": "TaV2", "space_group": "P6_3/mmc", "share_of_atoms": 0.75, "formation_energy_eV_per_atom": -0.136, "structure_is_by_analogy": true}, {"formula": "V", "share_of_atoms": 0.133}, {"formula": "V2In5", "space_group": "P4/mbm", "share_of_atoms": 0.117, "formation_energy_eV_per_atom": -0.106, "structure_is_by_analogy": true}], "energy_above_that_mixture_meV_per_atom": 78}, "structure": {"cell": {"a": 5.044, "c": 8.234}, "sites": [["Ta", "1a", 0, 0, 0], ["Ta", "1a", 0, 0, 0.3677], ["Ta", "1b", "1/3", "2/3", 0.4878], ["V", "1c", "2/3", "1/3", 0.4334], ["V", "1c", "2/3", "1/3", 0.9384], ["V", "3d", 0.4995, 0.5005, 0.1842], ["V", "3d", 0.8371, 0.1629, 0.6746], ["In", "1b", "1/3", "2/3", 0.8678]], "relaxed_in": "r²SCAN", "before_relaxation": {"source": "a calculated one from the Alexandria database", "space_group": "P3m1", "cell": {"a": 5.061, "c": 8.296}, "sites": [["Ta", "1a", 0, 0, 0], ["Ta", "1a", 0, 0, 0.3668], ["Ta", "1b", "1/3", "2/3", 0.4871], ["V", "1c", "2/3", "1/3", 0.4321], ["V", "1c", "2/3", "1/3", 0.9382], ["V", "3d", 0.4987, 0.5013, 0.1843], ["V", "3d", 0.8373, 0.1627, 0.6744], ["In", "1b", "1/3", "2/3", 0.8668]]}}, "notes_on_the_results": {"notes": ["The TaV₂ in the mixture lies 15 meV per atom below a measured form, which is in space group Fd-3m (COD 1527465).", "No lower state came from starting with parallel or opposed spins."]}, "run_times": {"relaxation_and_ground_state": ["The learned potential PET-OMat, first guess at the structure, which DFT may not use (12 atoms): 10 s on 4 vCPUs (AMD EPYC).", "r²SCAN single point, 14 runs (12 atoms): from 8 s (240 k-points, light settings) to 23 s (240 k-points, spin-polarised, light settings) on 4 vCPUs (AMD EPYC), summing to 4.4 min.", "r²SCAN single point, 5 runs (spin-polarised, light settings): from 17 s (24 atoms, 144 k-points) to 1.7 min (12 atoms, 240 k-points) on 16 vCPUs, summing to 3.7 min.", "r²SCAN relaxation (12 atoms, 288 k-points, 5 steps): 15 s on 16 vCPUs (Intel Xeon).", "r²SCAN single point with band energies (12 atoms, 288 k-points, bands at 173 k-points): 34 s on 16 vCPUs (Intel Xeon).", "r²SCAN single point with density of states (12 atoms, 144 k-points, 1,152-point k-mesh for the density of states): 10 s on 16 vCPUs (AMD EPYC).", "r²SCAN+SOC single point with density of states (12 atoms, 144 k-points, 1,152-point k-mesh for the density of states): 86 s on 16 vCPUs (Intel Xeon).", "Together these used 1.9 vCPU-hours."]}}